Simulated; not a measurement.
{"formula": "Hf2Ta2AlC3", "space_group": "P6_3/mmc", "property": "plasma frequency and Fermi velocity", "method": {"name": "r²SCAN", "program": "The DFT code and BoltzTraP2 26.3.1", "known_error": "In our tests on 28 metals, its plasma frequencies missed the measured ones by 13% in the median and were mostly too high, most of all in the magnets Fe and FeSn, at 1.7 and 2.6 times the measured."}, "notes": ["BoltzTraP2 interpolated the bands from 644 irreducible k-points. The sums over the Fermi surface are at 300 K, without spin–orbit coupling. The plasma frequency is Drude's, unscreened. All electrons are taken to have one mean free path λ, which isn't calculated. Correlations that make electrons heavier are left out."], "values": {"plasma_frequency_eV": 3.18, "rms_fermi_velocity_1e5_m_per_s": 4.15, "resistivity_times_mean_free_path_1e-16_ohm_m2": 21.6, "lowest_plasma_frequency_eV": 1.8, "highest_plasma_frequency_eV": 3.68, "resistivity_times_mean_free_path_along_best_axis_1e-16_ohm_m2": 16.2, "resistivity_times_mean_free_path_along_worst_axis_1e-16_ohm_m2": 66.9}, "structure": {"cell": {"a": 3.19, "c": 24.406}, "sites": [["Hf", "4f", "1/3", "2/3", 0.0547], ["Ta", "4e", 0, 0, 0.1607], ["Al", "2c", "1/3", "2/3", 0.25], ["C", "2a", 0, 0, 0], ["C", "4f", "1/3", "2/3", 0.6127]], "relaxed_in": "r²SCAN", "starting_structure": "a calculated one, made by putting other elements into a structure from the Materials Project or the Crystallography Open Database and relaxing it with the learned potential PET-OMat"}, "ground_state": {"method": "r²SCAN", "program": "dft", "energy_above_hull_meV_per_atom": 8, "magnetic_order": "none"}, "notes_on_the_results": {"notes": ["The plasma frequency is 3.68 eV in the ab plane and 1.80 along c, with a root mean square of 3.18. On their own k-mesh, these sums have 0.30 states per eV and atom at the Fermi level.", "The resistivity times λ is 16.2 × 10⁻¹⁶ Ω m² in the ab plane and 66.9 along c, with a harmonic mean of 21.6."]}, "run_times": {"this_property": ["r²SCAN single point with band energies, 7 runs (16 atoms, 288 k-points): from 10 s (bands at 54 k-points) to 30 s (bands at 644 k-points) on 16 vCPUs (AMD EPYC), summing to 2.6 min.", "BoltzTraP2, band interpolation and Boltzmann transport, 4 runs (16 atoms, 6 bands): from 4 s (54 irreducible k-points) to 6 s (644 irreducible k-points) on 4 vCPUs (AMD EPYC), summing to 19 s.", "Together these used 42 vCPU-minutes."]}}